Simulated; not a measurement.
{"formula": "Al2Te2BrCl", "space_group": "Cm", "property": "refractive index and optical absorption", "method": {"name": "r²SCAN+rVV10 by independent particles, moved to HSE06's gap, without excitons, local fields, phonons or spin–orbit coupling", "program": "dft", "known_error": "In our tests on 54 crystals with direct gaps over 1.2 eV, it missed the refractive index measured below the gap by 3% on average, while Abbe numbers were about a quarter too high, and absorption near the edge was often only half the measured."}, "notes": ["Local fields would lower the index and the absorption most for light polarised perpendicular to its chains. If p, d or f levels of Te form a band edge, spin–orbit coupling mixes them, which can brighten a weak or forbidden transition, though not one that parity forbids, and can shrink the spread between polarisations.", "The onsets share the error of HSE06's gap. In our tests on 150 semiconductors to which it gave 1 to 4 eV, HSE06 missed the measured gap by 0.3 eV on average, and was up to about 1 eV too narrow in ionic ones.", "Coordinates of k are in the reciprocal axes of the conventional cell.", "The remaining notes are on the crystal's structure and ground state.", "The gap in r²SCAN+rVV10 is typically 20 to 30% too narrow, by our tests.", "With spin–orbit coupling a gap in r²SCAN+rVV10 is usually too narrow, so it needn't be nearer the real one than the gap without."], "caution": "Some of these results are doubtful; see the notes after them.", "structure": {"cell": {"a": 15.067, "b": 4.053, "c": 6.277, "beta": 92.32}, "sites": [["Al", "2a", 0, 0, 0], ["Al", "2a", 0.3315, 0, 0.0796], ["Te", "2a", 0.4938, 0, 0.2709], ["Te", "2a", 0.838, 0, 0.8087], ["Br", "2a", 0.1094, 0, 0.7624], ["Cl", "2a", 0.2299, 0, 0.3016]], "relaxed_in": "r²SCAN+rVV10", "starting_structure": "a calculated one from the Open Quantum Materials Database"}, "values": {"refractive_index_at_long_wavelengths": 2.18, "electronic_permittivity": 4.74, "refractive_index_at_589_nm": 2.28, "refractive_index_at_589_nm_by_polarisation": {"at 44° from a": 2.16, "at 46° from c": 2.26, "along b": 2.41}, "birefringence_at_long_wavelengths": 0.182, "birefringence_at_589_nm": 0.25, "abbe_number": 15, "onset_of_direct_absorption_at_1_per_μm_eV": 3.64, "onset_above_band_gap_eV": 0.72, "onset_of_direct_absorption_at_10_per_μm_eV": 3.97, "direct_absorption_at_589_nm_per_μm": 0, "efficiency_of_an_ideal_solar_cell_0.5_μm_thick_by_direct_absorption_percent": 1.1}, "ground_state": {"method": "r²SCAN+rVV10", "program": "dft", "energy_above_hull_meV_per_atom": 20, "magnetic_order": "none"}, "notes_on_the_results": {"notes": ["Every transition is moved up by 0.36 eV, which makes the least direct gap 3.10 eV, as in HSE06. The band gap in HSE06 is 2.92 eV, and without phonons nothing is absorbed between the two.", "The transition across r²SCAN+rVV10's least direct gap, at the zone-boundary point k = (0, 0, 0.5), is forbidden or nearly so: its Kane energy 2|p|²/m is under 0.01 eV. The first transition at that point whose mean Kane energy is 1 eV or more lies 0.90 eV higher.", "Direct absorption that is under 1 per μm, but can still matter in a thick piece, begins at the least direct gap of 3.10 eV.", "Some polarisation reaches 1 per μm at 3.50 eV, and at 4.27 eV all of them do, a spread of 0.77 eV. The first polarisation lies along b and the last at 17° from a, 90° apart.", "Up to 10 eV, the mean ε₂, smoothed by 0.1 eV, has a peak of 11 at 6.5 eV.", "Sunlight (AM1.5G) offers 2.3 mA/cm² above the band gap of 2.92 eV, of which a film 500 nm thick on a mirror, with no reflection at its front, absorbs 0.5 by direct transitions. With only the radiative loss of a perfect absorber with that gap, a film's efficiency would be 1.1%.", "Spin–orbit coupling, which is left out, narrows the least direct gap by 0.13 eV, and may move the onsets by as much.", "The remaining notes are on the crystal's structure and ground state.", "The crystal's relaxation moved far from the starting structure."]}, "run_times": {"this_property": ["HSE06 single point (6 atoms, 48 k-points): 5 s on 16 vCPUs (AMD EPYC).", "r²SCAN+rVV10 single point with independent-particle optics (6 atoms, 120 k-points, 60-point k-mesh for the optics, 60 bands, k·p interpolation between the k-points): 26 s on 4 vCPUs (AMD EPYC).", "r²SCAN+rVV10 single point with independent-particle optics (6 atoms, 120 k-points, 1 k-point for the optics, 15 empty bands): 16 s on 4 vCPUs (AMD EPYC).", "Together these used 4.1 vCPU-minutes."]}}